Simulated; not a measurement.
{"formula": "La6SnP2Te3", "space_group": "C2/m", "property": "electric field gradients and quadrupole couplings", "method": {"name": "r²SCAN+rVV10", "program": "dft", "known_error": "In our tests on 74 crystals, 83 quadrupole couplings of various elements lay typically 10% from the measured ones, and within 25% four times in five, though small ones can be far off."}, "notes": ["The gradients are for atoms at rest. Vzz is the tensor's principal value of largest size. A coupling is the size of eQVzz/h, for the isotope's tabulated quadrupole moment Q (Stone, IAEA, INDC(NDS)-0833, 2021). A site's number counts its element's sites in the structure's order.", "Spin–orbit coupling is left out, which can move the gradients at and beside Sn and Te. In our tests it moved some heavy elements' by next to nothing, and Bi's in Bi₂Se₃ by over half."], "caution": "Some of these results are doubtful; see the notes after them.", "structure": {"cell": {"a": 19.666, "b": 4.45, "c": 9.065, "beta": 104.6}, "sites": [["La", "4i", 0.1663, 0, 0.106], ["La", "4i", 0.1742, 0, 0.5657], ["La", "4i", 0.4909, 0, 0.7506], ["Sn", "2a", 0, 0, 0], ["P", "4i", 0.3307, 0, 0.6631], ["Te", "2c", 0, 0, 0.5], ["Te", "4i", 0.3356, 0, 0.1688]], "relaxed_in": "r²SCAN+rVV10", "starting_structure": "a calculated one from the Alexandria database"}, "values": {"sites": {"La1": {"Vzz_1e21_V_per_m2": -3.61, "asymmetry": 0.0, "Vzz_axis": "along its bonds to Sn and Te", "isotope": "139La", "quadrupole_coupling_size_MHz": 18.0, "highest_NQR_line_MHz": 3.85}, "La2": {"Vzz_1e21_V_per_m2": 0.7, "asymmetry": 0.26, "Vzz_axis": "at 85° to its shortest bond (to P)", "isotope": "139La", "quadrupole_coupling_size_MHz": 3.5, "highest_NQR_line_MHz": 0.744}, "La3": {"Vzz_1e21_V_per_m2": 3.47, "asymmetry": 0.25, "Vzz_axis": "along its bonds to P and Te", "isotope": "139La", "quadrupole_coupling_size_MHz": 17.3, "highest_NQR_line_MHz": 3.68}, "Sn": {"Vzz_1e21_V_per_m2": 1.67, "asymmetry": 0.36}, "P": {"Vzz_1e21_V_per_m2": -0.51, "asymmetry": 0.77}, "Te1": {"Vzz_1e21_V_per_m2": 3.12, "asymmetry": 0.84}, "Te2": {"Vzz_1e21_V_per_m2": -1.74, "asymmetry": 0.71}}}, "ground_state": {"method": "r²SCAN+rVV10", "program": "dft", "energy_above_hull_meV_per_atom": 21, "magnetic_order": "none"}, "notes_on_the_results": {"notes": ["At La2, a coarser mesh of k-points changes the gradient by 23%.", "At Sn, P, Te1 and Te2, a coarser mesh of k-points may change the gradient by up to a quarter, or by 0.04 × 10²¹ V/m² where it is small.", "Where the asymmetry is near 1, Vzz's sign and axis say little."]}, "run_times": {"this_property": ["r²SCAN+rVV10 single point with electric field gradients, 2 runs (12 atoms): 21 s (270 k-points) and 27 s (525 k-points) on 16 vCPUs (AMD EPYC)."]}}